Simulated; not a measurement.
{"formula": "Y2Ni3IrP4", "space_group": "P-4m2", "property": "Mössbauer parameters", "of": {"nucleus": "193Ir"}, "method": {"name": "r²SCAN", "program": "dft", "known_error": "These runs use's own PAW data, which differ from the ground state's."}, "notes": ["Spin–orbit coupling is left out, which can move the gradients at and beside Ir. In our tests it moved some heavy elements' by next to nothing, and Bi's in Bi₂Se₃ by over half."], "caution": "The crystal's structure or ground state is in some doubt; see the notes after the results.", "values": {"sites": {"Ir": {"isomer_shift_mm_per_s": -0.32, "quadrupole_splitting_mm_per_s": -2.37, "Vzz_1e21_V_per_m2": -15.4, "asymmetry": 0, "Vzz_axis": "along c"}}}, "structure": {"cell": {"a": 4.002, "c": 9.141}, "sites": [["Y", "2g", 0, 0.5, 0.2601], ["Ni", "1a", 0, 0, 0], ["Ni", "2g", 0, 0.5, 0.6151], ["Ir", "1b", 0.5, 0.5, 0], ["P", "1c", 0.5, 0.5, 0.5], ["P", "1d", 0, 0, 0.5], ["P", "2g", 0, 0.5, 0.861]], "relaxed_in": "r²SCAN", "starting_structure": "a calculated one from the Alexandria database"}, "ground_state": {"method": "r²SCAN", "program": "dft", "energy_above_hull_meV_per_atom": 87, "magnetic_order": "none", "kind_of_order_is_decided_in_this_method": false}, "notes_on_the_results": {"notes": ["The parameters are for atoms at rest. Velocities are for the γ ray of 73 keV. The splitting has the sign of eQVzz, for the ground level's tabulated quadrupole moment Q of +751 mb (Stone, IAEA, INDC(NDS)-0833, 2021).", "By Löwdin's projections in the DFT code, Ir's d orbitals hold 8.13 electrons, and dxy + dx²−y² − (dxz + dyz)/2 − dz² is −0.08, with z along the axis of Vzz. These counts move charge from anions to cations, so they compare only between sites with like neighbours, and to about 0.03 electron. A positive imbalance makes Vzz more positive, but uneven p orbitals, which aren't counted, often outweigh it.", "The isomer shift is against Ir metal, from the density at the nucleus by a straight line that is fitted to the measured shifts of 7 sites. So few sites make the known error itself unsure, and five of them are complex ions, which we calculated in salts of our own choice.", "The remaining notes are on the crystal's structure and ground state.", "The magnetic order is undecided, since the lowest states are too close to rank with confidence."]}, "run_times": {"this_property": ["r²SCAN single point with electric field gradients (10 atoms, 2,700 k-points): 75 s on 4 vCPUs (Intel Xeon).", "r²SCAN single point with electric field gradients on a coarser k-mesh as a check (10 atoms, 1,210 k-points): 66 s on 4 vCPUs (Intel Xeon).", "r²SCAN single point (10 atoms, 800 k-points): 56 s on 4 vCPUs (AMD EPYC).", "Together these used 13 vCPU-minutes."]}}